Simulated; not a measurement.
{"formula": "NiIr3", "space_group": "C2/m", "property": "optical response and colour of a metal", "method": {"name": "r²SCAN", "program": "dft", "known_error": "In our tests on 21 metals, its reflectance near 633 nm missed the measured one by 4 percentage points in the median, but by 19 to 28 in copper, TiN and AuAl₂, and in an earlier test by 38 in VN."}, "notes": ["The spectrum is that of independent particles, without local fields or spin–orbit coupling. The free electrons' damping isn't calculated, but taken as 0.1 eV. The transitions between bands are smeared by 0.1 eV, and their lifetimes, which would smooth peaks and dips, are left out.", "A reflectance is a flat surface's at normal incidence, and the colour is that of its mirror reflection in daylight. They and ε are means over polarisations. The film is free-standing and has that mean ε, and the sunlight is AM1.5G. The sphere is far smaller than the wavelength, and a value for a range is a mean over photon energy.", "These are the figures of the magnetic order that is given, and can change much with that order. The plasma energy and colour can be far off if the moments are false.", "The lowest plasmon is taken as the first energy at which ε₁ rises through zero with an ε₂ under 2, or under 5 if that zero is sharp.", "The remaining notes are on the crystal's structure and ground state.", "r²SCAN can give a metal moments that are too large, or that the real one lacks, and can choose the wrong order."], "values": {"unscreened_plasma_energy_of_free_electrons_eV": 6.47, "least_unscreened_plasma_energy_over_polarisations_eV": 4.31, "polarisation_of_plasmon_and_onset": "in the direction in which the crystal conducts best", "lowest_plasmon_eV": null, "interband_onset_eV": null, "reflectance_percent": {"450 nm": 71, "550 nm": 75, "633 nm": 76, "650 nm": 76}, "permittivity_at_633_nm": {"ε1": -26, "ε2": 37}, "interband_ε2": {"0.5 eV": 151, "0.75 eV": 119, "1 eV": 95, "1.25 eV": 76, "1.5 eV": 58, "2 eV": 35, "3 eV": 19, "5 eV": 6.7}, "plasmonic_quality_−ε1/ε2_at_633_nm": 0.69, "colour_CIELAB": {"L*": 89, "a*": 0, "b*": 3, "C*": 3}, "sunlight_absorbed_by_an_opaque_piece_percent": 22, "daylight_through_a_10_nm_film_percent": 10, "width_of_hyperbolic_range_eV": 0.0, "absorption_of_a_small_sphere_in_water_um2_per_um3": {"400 to 700 nm": 7.9, "700 to 1350 nm": 1.8}, "mean_interband_ε2_from_800_to_2500_nm": 96}, "structure": {"cell": {"a": 8.807, "b": 2.696, "c": 4.607, "beta": 100.17}, "sites": [["Ni", "2a", 0, 0, 0], ["Ir", "2d", 0, 0.5, 0.5], ["Ir", "4i", 0.2496, 0, 0.7536]], "relaxed_in": "r²SCAN", "starting_structure": "a calculated one from the Alexandria database"}, "ground_state": {"method": "r²SCAN", "program": "dft", "energy_above_hull_meV_per_atom": 18, "magnetic_order": "ferromagnetic"}, "notes_on_the_results": {"notes": ["The free electrons' plasma energy is 6.47 eV (7.5 along b, 7.1 at 4° from c and 4.3 nearly perpendicular to the bc plane). The plasmon is given for light polarised in the direction in which the crystal conducts best. That polarisation's ε₁ first rises through zero at 7.74 eV, but with an ε₂ of 3.3 that is too damped to count as a plasmon. With such a loss a zero counts only if its width is under a fifth of its energy, and this one's width is 4.66 eV. That polarisation has no plasmon up to 24 eV.", "For light polarised in the direction in which the crystal conducts best, the ε₂ of the transitions between bands is already over 1 at 0.3 eV, the lowest energy that is looked at, so no onset is given.", "At 633 nm, depending on the polarisation, the reflectance runs from 75 to 77%, a contrast of 2 points.", "The absorption of a small sphere of it in water has no strong, clear peak between 0.5 and 5 eV, but rises to 65 μm² per μm³ by 5 eV. The sphere's plasmon needs ε₁ near −3.5 and a small ε₂.", "From 0.51 eV to 0.90 eV, ε₁ is negative for one polarisation and positive for another, and that is the widest of several such stretches. But to count as hyperbolic it has to be larger in size than ε₂ in both, and no such range is 0.05 eV wide. Within that stretch it comes nearest at 0.68 eV, where ε is −100 + 124i along b and 33 + 141i perpendicular to the bc plane."]}, "run_times": {"this_property": ["r²SCAN single point with independent-particle optics (4 atoms, 4,704 k-points, 2,352-point k-mesh for the optics, 75 bands, k·p interpolation between the k-points, spin-polarised): 1.7 min on 16 vCPUs (AMD EPYC)."]}}